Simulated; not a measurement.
{"formula": "BiCuS2", "space_group": "Pnma", "property": "Bader charges", "method": {"name": "r²SCAN+rVV10, with Bader's analysis of the density", "program": "our DFT code", "known_error": "In our tests on over 100 crystals, our DFT code's and VASP's mean charges of an element differed by 0.01 e in the median, and by about 0.3 e at most, in perchlorates, where our DFT code's match a calculation with all the electrons."}, "notes": ["Sites are numbered by element in the order of the structure's list, and are given only where an element's atoms differ by 0.05 e or more.", "A Bader charge is not an oxidation state: in a salt it's usually smaller, and in an alloy it also counts how the atoms share the space.", "Our own script averages the atoms' charges, and gives any maximum of the density on a bond between two like atoms of a non-metal or metalloid to those atoms.", "The values leave out spin–orbit coupling.", "The remaining notes are on the crystal's structure and ground state.", "The ground state's two gaps alone don't show whether spin–orbit coupling has inverted the bands.", "r²SCAN+rVV10 puts Cu's and Ag's filled d levels too high, so such a compound's gap is typically 0.6 to 1.1 eV too narrow, and can close.", "With spin–orbit coupling a gap in r²SCAN+rVV10 is usually too narrow, unless the bands are inverted, so it needn't be nearer the real one than the gap without."], "values": {"mean_charges_e": {"Bi": 1.18, "Cu": 0.55, "S": -0.87}, "charges_of_unlike_sites_e": {"S1": -0.9, "S2": -0.83}, "mean_basin_volumes_Å3": {"Bi": 23.6, "Cu": 13.4, "S": 24.6}}, "structure": {"cell": {"a": 6.18, "b": 3.89, "c": 14.362}, "sites": [["Bi", "4c", 0.2323, 0.25, 0.0623], ["Cu", "4c", 0.2442, 0.25, 0.8285], ["S", "4c", 0.139, 0.25, 0.4011], ["S", "4c", 0.377, 0.25, 0.6804]], "relaxed_in": "r²SCAN+rVV10", "starting_structure": "a measured one from the Crystallography Open Database"}, "ground_state": {"method": "r²SCAN+rVV10", "program": "our DFT code", "energy_above_hull_meV_per_atom": 0, "magnetic_order": "none"}, "run_times": {"this_property": ["Our DFT code, r²SCAN+rVV10 single point with Bader charges (16 atoms, 112 k-points): 28 s on 4 vCPUs (AMD EPYC)."]}}